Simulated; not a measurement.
{"pair": "V–Cs", "atomic_numbers": [23, 55], "series": ["Short-range repulsion between V and another atom", "Short-range repulsion between Cs and another atom"], "about": "The energy of two neutral atoms as they're pushed together, over that of the separate atoms in the same method. It sets how an ion scatters and slows in plasma etching, sputtering and implantation. Each value is that of the lowest electronic state found with the nuclei at rest. A real collision can be too fast to stay in that state, and can eject electrons, and in a solid the neighbours change the last few eV.", "method": "All-electron calculations in PySCF, spin-unrestricted, with scalar relativity (spin-free X2C), Gaussian nuclei, density fitting and no spin–orbit coupling. The basis is Dyall's uncontracted all-electron triple-zeta one, to which we added even-tempered diffuse functions, and d and f functions in its gaps. It has no counterpoise correction. Of the functionals, r²SCAN is the main one, and only ωB97M-V has a term for dispersion.", "search": "At each distance r²SCAN searched the spins and the numbers of filled σ, π, δ and φ orbitals, in the like double-zeta basis, with real orbitals and the symmetry C2v. It moved one electron at a time, tried the neighbouring distances' configurations and orbitals, and tried opposite spins on the two atoms. The other methods ranked up to twelve of its configurations within 2 eV of its lowest, in that basis. Its own lowest few and each of theirs were then run in the triple-zeta basis, where each method gives its lowest. They all start from r²SCAN's orbitals, so they can miss a state that it puts higher or lacks, as where Hartree–Fock would part the two spins further, or slide into another of the same symmetry. No solution's stability was tested, so one may be a saddle point, and too high. For each free atom, up to eight within 2 eV were run in every method. A d-block atom was also run from every high-spin filling of its s and d orbitals, and of their hybrids. Under about 100 eV, Hartree–Fock then made a like search of its own for the pair, and gives the lower of its two results. MP2 and CCSD(T) weren't run on that search's states.", "correlated_methods": "CCSD(T) is unrestricted MP2 in the triple-zeta basis, plus the difference between CCSD(T) and MP2 in the double-zeta one, without its highest empty orbitals. For the pair it's the lowest over the configurations that are lowest in r²SCAN, ωB97M-V or MP2. A run with an amplitude over 0.6 has broken down, and isn't counted, for the pair or for an atom. CCSD(T) also needs the same Hartree–Fock determinant in both bases. So under 100 eV it isn't given where a jump in the difference between their MP2 correlation energies suggests otherwise, as at about 0.2% of points. MP2 and CCSD(T) correlate the outer 32 of the 78 electrons, and are given only at distances where a gap still lies between those and the rest. In MP2 tests of four heavy pairs that freeze shallow shells, that raised the repulsion by up to 4% at 20 to 110 eV, and by up to 16% at a few eV.", "formulas": "ZBL, Kr–C and Molière aren't calculations of this pair. They're the general screened Coulomb formulas that simulators of sputtering and implantation use, with the last two on Firsov's screening length, as in SDTrimSP's manual (Mutzke et al., report IPP 2019-02).", "numerical_checks": "A sample of 89 pairs was searched again, about twice as widely. Atoms with open d shells are the hardest to search, and there is one such atom in 39 of those pairs, and two in 14. Of the sample's 1845 distances, the second search was over 0.05 eV lower at 5 (at worst by 0.08 eV, for Mg–La at 2.2 Å, or 4% of its energy of 2.11 eV), and the first at 4 (at worst by 0.12 eV, for Br–Zr at 2 Å, or 7.1% of its energy of -1.67 eV). At 24 test geometries of 12 pairs, a much finer grid, exact integrals on the same density, and dropping fewer nearly dependent functions each moved r²SCAN's repulsion by at most 0.004 eV, and at most 0.7%.", "lab_check": "This sort of pair hasn't been checked against measurements, which we have only for pairs of noble gases. Pairs of noble gases missed our check against 26 curves of 14 pairs, which were fitted to the scattering of fast beams between 1954 and 1974, and mostly come from one review (Leonas, Sov. Phys. Usp. 15, 266 (1973)). At the middles of those curves, from 0.4 to 78 eV, r²SCAN's closest approach is off by a mean 5.4% (the mark was 5%, the signed mean is +3.7% and the worst 13%), CCSD(T)'s by 5.4% and the ZBL formula's by 9.7%. In its changes between pairs, of a mean 0.61 Å, r²SCAN is off by 21% (the mark was a third), with the right sign in 219 of the 222 over 0.1 Å.", "doubts": ["CCSD(T) puts the free V atom's configuration that is lowest in r²SCAN 0.3 eV over another. So the two methods' curves end in unlike atoms, and r²SCAN's last few eV are less sure, as are the formulas' errors against them.", "Some of these results are doubtful; see the notes after them."], "free_atoms_in_r²SCAN": {"V": {"spin": 5, "highest_filled_level_eV": -2.8, "spin_in_other_methods": {"ωB97M-V": 3, "Hartree–Fock": 3, "CCSD(T)": 3}}, "Cs": {"spin": 1, "highest_filled_level_eV": -2.32}}, "energies_eV": [{"distance_Å": 0.3, "r²SCAN": 7973.6, "LDA": 7951.1, "PBE0": 7969.3, "ωB97M-V": 7973.8, "Hartree–Fock": 7989.1, "ZBL": 8145.8, "Kr–C": 7851.0, "Molière": 8240.5}, {"distance_Å": 0.35, "r²SCAN": 5394.8, "LDA": 5375.6, "PBE0": 5391.9, "ωB97M-V": 5395.7, "Hartree–Fock": 5410.2, "ZBL": 5484.9, "Kr–C": 5290.9, "Molière": 5796.5}, {"distance_Å": 0.4, "r²SCAN": 3806.2, "LDA": 3788.9, "PBE0": 3803.9, "ωB97M-V": 3807.6, "Hartree–Fock": 3822.1, "MP2": 3814.7, "CCSD(T)": 3815.9, "ZBL": 3820.7, "Kr–C": 3679.7, "Molière": 4207.2}, {"distance_Å": 0.45, "r²SCAN": 2760.9, "LDA": 2745.7, "PBE0": 2759.0, "ωB97M-V": 2762.2, "Hartree–Fock": 2775.9, "MP2": 2767.8, "CCSD(T)": 2769.4, "ZBL": 2735.0, "Kr–C": 2625.0, "Molière": 3123.0}, {"distance_Å": 0.5, "r²SCAN": 2011.3, "LDA": 1998.6, "PBE0": 2009.8, "ωB97M-V": 2012.7, "Hartree–Fock": 2024.9, "MP2": 2017.3, "CCSD(T)": 2018.7, "ZBL": 2001.8, "Kr–C": 1912.4, "Molière": 2356.8}, {"distance_Å": 0.6, "r²SCAN": 1095.9, "LDA": 1086.6, "PBE0": 1095.4, "ωB97M-V": 1097.6, "Hartree–Fock": 1108.7, "MP2": 1100.4, "CCSD(T)": 1102.1, "ZBL": 1129.7, "Kr–C": 1068.0, "Molière": 1390.0}, {"distance_Å": 0.7, "r²SCAN": 645.7, "LDA": 638.1, "PBE0": 645.9, "ωB97M-V": 647.6, "Hartree–Fock": 659.8, "MP2": 649.0, "CCSD(T)": 651.5, "ZBL": 671.9, "Kr–C": 628.5, "Molière": 846.5}, {"distance_Å": 0.8, "r²SCAN": 407.5, "LDA": 401.0, "PBE0": 408.0, "ωB97M-V": 409.3, "Hartree–Fock": 421.7, "MP2": 409.4, "CCSD(T)": 412.5, "ZBL": 415.4, "Kr–C": 384.6, "Molière": 527.0}, {"distance_Å": 0.9, "r²SCAN": 267.9, "LDA": 262.3, "PBE0": 268.5, "ωB97M-V": 269.5, "Hartree–Fock": 281.4, "MP2": 268.7, "CCSD(T)": 272.0, "ZBL": 264.7, "Kr–C": 242.2, "Molière": 333.5}, {"distance_Å": 1.0, "r²SCAN": 177.1, "LDA": 172.3, "PBE0": 177.6, "ωB97M-V": 178.4, "Hartree–Fock": 188.6, "MP2": 177.7, "CCSD(T)": 180.2, "ZBL": 173.0, "Kr–C": 156.0, "Molière": 213.7}, {"distance_Å": 1.1, "r²SCAN": 116.5, "LDA": 112.5, "PBE0": 117.0, "ωB97M-V": 117.5, "Hartree–Fock": 126.1, "MP2": 116.5, "CCSD(T)": 118.7, "ZBL": 115.5, "Kr–C": 102.1, "Molière": 138.3}, {"distance_Å": 1.2, "r²SCAN": 78.48, "LDA": 75.32, "PBE0": 78.91, "ωB97M-V": 79.46, "Hartree–Fock": 86.11, "MP2": 78.59, "CCSD(T)": 80.21, "ZBL": 78.55, "Kr–C": 67.69, "Molière": 90.29}, {"distance_Å": 1.3, "r²SCAN": 53.34, "LDA": 50.37, "PBE0": 53.5, "ωB97M-V": 53.94, "Hartree–Fock": 59.75, "MP2": 52.87, "CCSD(T)": 54.46, "ZBL": 54.37, "Kr–C": 45.33, "Molière": 59.35}, {"distance_Å": 1.4, "r²SCAN": 35.99, "LDA": 33.34, "PBE0": 36.13, "ωB97M-V": 36.46, "Hartree–Fock": 42.01, "MP2": 35.19, "CCSD(T)": 36.85, "ZBL": 38.23, "Kr–C": 30.6, "Molière": 39.24}, {"distance_Å": 1.5, "r²SCAN": 24.35, "LDA": 21.98, "PBE0": 24.5, "ωB97M-V": 24.74, "Hartree–Fock": 29.89, "MP2": 24.87, "CCSD(T)": 25.37, "ZBL": 27.27, "Kr–C": 20.79, "Molière": 26.08}, {"distance_Å": 1.6, "r²SCAN": 16.43, "LDA": 14.31, "PBE0": 16.59, "ωB97M-V": 16.77, "Hartree–Fock": 21.45, "MP2": 16.66, "CCSD(T)": 17.25, "ZBL": 19.71, "Kr–C": 14.2, "Molière": 17.41}, {"distance_Å": 1.8, "r²SCAN": 7.303, "LDA": 5.596, "PBE0": 7.483, "ωB97M-V": 7.526, "Hartree–Fock": 11.41, "MP2": 7.234, "CCSD(T)": 7.841, "ZBL": 10.67, "Kr–C": 6.715, "Molière": 7.847}, {"distance_Å": 2.0, "r²SCAN": 3.02, "LDA": 1.748, "PBE0": 3.297, "ωB97M-V": 3.227, "Hartree–Fock": 6.498, "MP2": 2.992, "CCSD(T)": 3.493, "ZBL": 6.005, "Kr–C": 3.218, "Molière": 3.581}, {"distance_Å": 2.2, "r²SCAN": 0.935, "LDA": 0.114, "PBE0": 1.349, "ωB97M-V": 1.35, "Hartree–Fock": 3.868, "MP2": 1.099, "CCSD(T)": 1.63, "ZBL": 3.488, "Kr–C": 1.558, "Molière": 1.651}, {"distance_Å": 2.4, "r²SCAN": 0.044, "LDA": -0.643, "PBE0": 0.503, "ωB97M-V": 0.445, "Hartree–Fock": 2.504, "MP2": 0.76, "CCSD(T)": 0.641, "ZBL": 2.076, "Kr–C": 0.761, "Molière": 0.767}, {"distance_Å": 2.6, "r²SCAN": -0.306, "LDA": -0.892, "PBE0": -0.015, "ωB97M-V": -0.182, "Hartree–Fock": 1.734, "MP2": 0.21, "CCSD(T)": 0.046, "ZBL": 1.258, "Kr–C": 0.374, "Molière": 0.359}, {"distance_Å": 2.8, "r²SCAN": -0.414, "LDA": -1.022, "PBE0": -0.361, "ωB97M-V": -0.554, "Hartree–Fock": 1.254, "MP2": -0.119, "CCSD(T)": -0.298, "ZBL": 0.774, "Kr–C": 0.185, "Molière": 0.169}], "closest_approach": {"about": "The turning point of a head-on collision with that energy in the centre-of-mass frame, by interpolating each method's energies.", "values": [{"energy_eV": 1, "distance_Å": {"r²SCAN": 2.19, "LDA": 2.073, "PBE0": 2.267, "ωB97M-V": 2.265, "MP2": 2.243, "CCSD(T)": 2.314, "ZBL": 2.694, "Kr–C": 2.324, "Molière": 2.331}, "formulas'_errors_in_%_of_r²SCAN's_distance": {"ZBL": 23.0, "Kr–C": 6.1, "Molière": 6.4}, "of_the_methods_but_Hartree–Fock": {"spread_in_%_of_r²SCAN's_distance": 11.0, "against_ZBL": "all stop the atoms closer together"}}, {"energy_eV": 3, "distance_Å": {"r²SCAN": 2.001, "LDA": 1.915, "PBE0": 2.022, "ωB97M-V": 2.017, "Hartree–Fock": 2.313, "MP2": 1.999, "CCSD(T)": 2.04, "ZBL": 2.257, "Kr–C": 2.019, "Molière": 2.045}, "formulas'_errors_in_%_of_r²SCAN's_distance": {"ZBL": 12.8, "Kr–C": 0.9, "Molière": 2.2}, "of_the_methods_but_Hartree–Fock": {"spread_in_%_of_r²SCAN's_distance": 6.3, "against_ZBL": "all stop the atoms closer together"}}, {"energy_eV": 10, "distance_Å": {"r²SCAN": 1.724, "LDA": 1.679, "PBE0": 1.727, "ωB97M-V": 1.73, "Hartree–Fock": 1.845, "MP2": 1.723, "CCSD(T)": 1.738, "ZBL": 1.822, "Kr–C": 1.693, "Molière": 1.739}, "formulas'_errors_in_%_of_r²SCAN's_distance": {"ZBL": 5.7, "Kr–C": -1.8, "Molière": 0.9}, "of_the_methods_but_Hartree–Fock": {"spread_in_%_of_r²SCAN's_distance": 3.4, "against_ZBL": "all stop the atoms closer together"}}, {"energy_eV": 30, "distance_Å": {"r²SCAN": 1.447, "LDA": 1.426, "PBE0": 1.448, "ωB97M-V": 1.45, "Hartree–Fock": 1.499, "MP2": 1.446, "CCSD(T)": 1.455, "ZBL": 1.471, "Kr–C": 1.405, "Molière": 1.466}, "formulas'_errors_in_%_of_r²SCAN's_distance": {"ZBL": 1.7, "Kr–C": -2.9, "Molière": 1.3}, "of_the_methods_but_Hartree–Fock": {"spread_in_%_of_r²SCAN's_distance": 2.0, "against_ZBL": "all stop the atoms closer together"}}, {"energy_eV": 100, "distance_Å": {"r²SCAN": 1.138, "LDA": 1.129, "PBE0": 1.139, "ωB97M-V": 1.141, "Hartree–Fock": 1.16, "MP2": 1.138, "CCSD(T)": 1.143, "ZBL": 1.137, "Kr–C": 1.105, "Molière": 1.176}, "formulas'_errors_in_%_of_r²SCAN's_distance": {"ZBL": -0.1, "Kr–C": -2.9, "Molière": 3.3}, "of_the_methods_but_Hartree–Fock": {"spread_in_%_of_r²SCAN's_distance": 1.3, "against_ZBL": "they disagree on the sign"}}, {"energy_eV": 300, "distance_Å": {"r²SCAN": 0.873, "LDA": 0.868, "PBE0": 0.873, "ωB97M-V": 0.874, "Hartree–Fock": 0.884, "MP2": 0.873, "CCSD(T)": 0.876, "ZBL": 0.872, "Kr–C": 0.853, "Molière": 0.924}, "formulas'_errors_in_%_of_r²SCAN's_distance": {"ZBL": -0.1, "Kr–C": -2.2, "Molière": 5.8}, "of_the_methods_but_Hartree–Fock": {"spread_in_%_of_r²SCAN's_distance": 0.9, "against_ZBL": "they disagree on the sign"}}, {"energy_eV": 1000, "distance_Å": {"r²SCAN": 0.616, "LDA": 0.615, "PBE0": 0.616, "ωB97M-V": 0.617, "Hartree–Fock": 0.619, "MP2": 0.617, "CCSD(T)": 0.618, "ZBL": 0.623, "Kr–C": 0.612, "Molière": 0.666}, "formulas'_errors_in_%_of_r²SCAN's_distance": {"ZBL": 1.0, "Kr–C": -0.7, "Molière": 8.0}, "of_the_methods_but_Hartree–Fock": {"spread_in_%_of_r²SCAN's_distance": 0.4, "against_ZBL": "all stop the atoms closer together"}}, {"energy_eV": 3000, "distance_Å": {"r²SCAN": 0.4369, "LDA": 0.4361, "PBE0": 0.4368, "ωB97M-V": 0.437, "Hartree–Fock": 0.4377, "MP2": 0.4374, "CCSD(T)": 0.4374, "ZBL": 0.4358, "Kr–C": 0.4298, "Molière": 0.457}, "formulas'_errors_in_%_of_r²SCAN's_distance": {"ZBL": -0.3, "Kr–C": -1.6, "Molière": 4.6}, "of_the_methods_but_Hartree–Fock": {"spread_in_%_of_r²SCAN's_distance": 0.3, "against_ZBL": "all stop the atoms farther apart"}}]}, "momentum_transfer_cross_section": {"about": "The classical scattering integral of 1 − cos θ over the impact area, at that energy in the centre-of-mass frame, by our own quadrature. A calculated curve counts only where it's positive, so the pair's attraction is left out. The nuclear stopping is the energy that the moving atom loses to one at rest, integrated over the impact area, and so is that area times half its loss in a head-on collision. It's for the elements' mean masses, and leaves out electronic stopping.", "values": [{"energy_eV": 100, "area_Å²": {"r²SCAN": 4.76, "LDA": 4.68, "PBE0": 4.76, "ωB97M-V": 4.78, "MP2": 4.75, "CCSD(T)": 4.79, "ZBL": 4.74, "Kr–C": 4.45, "Molière": 4.97}, "formulas'_errors_in_%_of_r²SCAN's_area": {"ZBL": -0.3, "Kr–C": -6.5, "Molière": 4.4}, "nuclear_stopping": {"V on Cs": {"energy_in_the_laboratory_eV": 138, "eV_Å²": {"r²SCAN": 264.0, "ZBL": 263.0}}, "Cs on V": {"energy_in_the_laboratory_eV": 361, "eV_Å²": {"r²SCAN": 688.0, "ZBL": 686.0}}}}, {"energy_eV": 300, "area_Å²": {"r²SCAN": 2.9, "LDA": 2.87, "PBE0": 2.9, "ωB97M-V": 2.91, "MP2": 2.9, "CCSD(T)": 2.92, "ZBL": 2.86, "Kr–C": 2.74, "Molière": 3.17}, "formulas'_errors_in_%_of_r²SCAN's_area": {"ZBL": -1.4, "Kr–C": -5.7, "Molière": 9.2}, "nuclear_stopping": {"V on Cs": {"energy_in_the_laboratory_eV": 415, "eV_Å²": {"r²SCAN": 482.0, "ZBL": 476.0}}, "Cs on V": {"energy_in_the_laboratory_eV": 1083, "eV_Å²": {"r²SCAN": 1260.0, "ZBL": 1240.0}}}}, {"energy_eV": 1000, "area_Å²": {"r²SCAN": 1.5, "LDA": 1.49, "PBE0": 1.5, "ωB97M-V": 1.5, "MP2": 1.5, "CCSD(T)": 1.5, "ZBL": 1.52, "Kr–C": 1.46, "Molière": 1.74}, "formulas'_errors_in_%_of_r²SCAN's_area": {"ZBL": 1.5, "Kr–C": -2.1, "Molière": 16.1}, "nuclear_stopping": {"V on Cs": {"energy_in_the_laboratory_eV": 1383, "eV_Å²": {"r²SCAN": 829.0, "ZBL": 841.0}}, "Cs on V": {"energy_in_the_laboratory_eV": 3609, "eV_Å²": {"r²SCAN": 2160.0, "ZBL": 2200.0}}}}, {"energy_eV": 3000, "area_Å²": {"r²SCAN": 0.775, "LDA": 0.772, "PBE0": 0.774, "ωB97M-V": 0.775, "MP2": 0.776, "CCSD(T)": 0.777, "ZBL": 0.777, "Kr–C": 0.754, "Molière": 0.878}, "formulas'_errors_in_%_of_r²SCAN's_area": {"ZBL": 0.3, "Kr–C": -2.7, "Molière": 13.3}, "nuclear_stopping": {"V on Cs": {"energy_in_the_laboratory_eV": 4150, "eV_Å²": {"r²SCAN": 1290.0, "ZBL": 1290.0}}, "Cs on V": {"energy_in_the_laboratory_eV": 10827, "eV_Å²": {"r²SCAN": 3360.0, "ZBL": 3370.0}}}}]}, "electronic_states": {"about": "In r²SCAN. The screening is the energy as a share of the bare nuclei's repulsion. The spin is the excess of electrons with one spin over those with the other, or 2S. Where S² is well over S(S + 1), the determinant mixes several spin states, and its spin needn't be the true ground state's. Other methods' spins are given where their lowest configuration's differs. A dipole is positive if the second atom's end is. The next configuration's energy is over the lowest's, and is given only where one that was run lies within 1 eV. It has to differ in its numbers of σ, π, δ or φ electrons, or of doubly filled orbitals.", "values": [{"distance_Å": 0.3, "screening": 0.131, "electrons": "30 σ, 32 π, 12 δ, 4 φ", "spin": 0, "S²": 0.0, "highest_filled_level_eV": -6.06, "dipole_D": 2.03, "starts_tried": 13}, {"distance_Å": 0.35, "screening": 0.104, "electrons": "31 σ, 32 π, 12 δ, 3 φ", "spin": 2, "S²": 2.01, "highest_filled_level_eV": -5.41, "dipole_D": 0.16, "starts_tried": 20}, {"distance_Å": 0.4, "screening": 0.0836, "electrons": "31 σ, 33 π, 12 δ, 2 φ", "spin": 4, "S²": 6.01, "highest_filled_level_eV": -4.15, "dipole_D": -2.08, "spin_in_other_methods": {"Hartree–Fock": 2}, "starts_tried": 26}, {"distance_Å": 0.45, "screening": 0.0682, "electrons": "31 σ, 35 π, 12 δ", "spin": 2, "S²": 2.04, "highest_filled_level_eV": -3.91, "dipole_D": -1.88, "next_configuration_eV": 0.86, "starts_tried": 23}, {"distance_Å": 0.5, "screening": 0.0552, "electrons": "31 σ, 35 π, 12 δ", "spin": 2, "S²": 2.01, "highest_filled_level_eV": -3.57, "dipole_D": -1.74, "next_configuration_eV": 0.83, "starts_tried": 21}, {"distance_Å": 0.6, "screening": 0.0361, "electrons": "31 σ, 35 π, 12 δ", "spin": 2, "S²": 2.01, "highest_filled_level_eV": -4.29, "dipole_D": -1.83, "starts_tried": 16}, {"distance_Å": 0.7, "screening": 0.0248, "electrons": "30 σ, 36 π, 12 δ", "spin": 0, "S²": 0.0, "highest_filled_level_eV": -3.57, "dipole_D": -4.3, "starts_tried": 8}, {"distance_Å": 0.8, "screening": 0.0179, "electrons": "30 σ, 36 π, 12 δ", "spin": 0, "S²": 0.0, "highest_filled_level_eV": -4.62, "dipole_D": -1.46, "starts_tried": 8}, {"distance_Å": 0.9, "screening": 0.0132, "electrons": "30 σ, 36 π, 12 δ", "spin": 0, "S²": 0.0, "highest_filled_level_eV": -4.5, "dipole_D": 0.83, "starts_tried": 14}, {"distance_Å": 1.0, "screening": 0.00972, "electrons": "32 σ, 34 π, 12 δ", "spin": 2, "S²": 2.02, "highest_filled_level_eV": -4.13, "dipole_D": 1.23, "next_configuration_eV": 0.07, "starts_tried": 20}, {"distance_Å": 1.1, "screening": 0.00704, "electrons": "32 σ, 35 π, 11 δ", "spin": 2, "S²": 2.01, "highest_filled_level_eV": -3.76, "dipole_D": 1.55, "next_configuration_eV": 0.09, "starts_tried": 24}, {"distance_Å": 1.2, "screening": 0.00517, "electrons": "33 σ, 34 π, 11 δ", "spin": 4, "S²": 6.01, "highest_filled_level_eV": -3.41, "dipole_D": 0.3, "next_configuration_eV": 0.3, "starts_tried": 23}, {"distance_Å": 1.3, "screening": 0.00381, "electrons": "34 σ, 34 π, 10 δ", "spin": 4, "S²": 6.02, "highest_filled_level_eV": -3.1, "dipole_D": -0.48, "spin_in_other_methods": {"Hartree–Fock": 6}, "next_configuration_eV": 0.32, "starts_tried": 23}, {"distance_Å": 1.4, "screening": 0.00277, "electrons": "34 σ, 34 π, 10 δ", "spin": 4, "S²": 6.01, "highest_filled_level_eV": -3.33, "dipole_D": -0.23, "spin_in_other_methods": {"Hartree–Fock": 6}, "next_configuration_eV": 0.98, "starts_tried": 17}, {"distance_Å": 1.5, "screening": 0.002, "electrons": "34 σ, 34 π, 10 δ", "spin": 4, "S²": 6.02, "highest_filled_level_eV": -3.26, "dipole_D": 0.1, "spin_in_other_methods": {"Hartree–Fock": 6}, "starts_tried": 17}, {"distance_Å": 1.6, "screening": 0.00144, "electrons": "34 σ, 34 π, 10 δ", "spin": 4, "S²": 6.03, "highest_filled_level_eV": -3.12, "dipole_D": 0.52, "spin_in_other_methods": {"Hartree–Fock": 6}, "next_configuration_eV": 0.95, "starts_tried": 16}, {"distance_Å": 1.8, "screening": 0.000722, "electrons": "34 σ, 34 π, 10 δ", "spin": 4, "S²": 6.1, "highest_filled_level_eV": -2.88, "dipole_D": 1.97, "spin_in_other_methods": {"Hartree–Fock": 6}, "next_configuration_eV": 0.33, "starts_tried": 20}, {"distance_Å": 2.0, "screening": 0.000332, "electrons": "34 σ, 34 π, 10 δ", "spin": 6, "S²": 12.0, "highest_filled_level_eV": -2.42, "dipole_D": 5.44, "spin_in_other_methods": {"LDA": 4, "PBE0": 4, "ωB97M-V": 4, "Hartree–Fock": 4, "CCSD(T)": 4}, "next_configuration_eV": 0.1, "starts_tried": 21}, {"distance_Å": 2.2, "screening": 0.000113, "electrons": "34 σ, 34 π, 10 δ", "spin": 6, "S²": 12.0, "highest_filled_level_eV": -2.47, "dipole_D": 5.35, "spin_in_other_methods": {"ωB97M-V": 4, "Hartree–Fock": 4, "CCSD(T)": 4}, "next_configuration_eV": 0.37, "starts_tried": 22}, {"distance_Å": 2.4, "screening": 5.8e-06, "electrons": "34 σ, 34 π, 10 δ", "spin": 6, "S²": 12.0, "highest_filled_level_eV": -2.29, "dipole_D": 5.29, "spin_in_other_methods": {"ωB97M-V": 4, "Hartree–Fock": 4, "MP2": 4, "CCSD(T)": 4}, "next_configuration_eV": 0.44, "starts_tried": 20}, {"distance_Å": 2.6, "screening": -4.37e-05, "electrons": "34 σ, 34 π, 10 δ", "spin": 6, "S²": 12.0, "highest_filled_level_eV": -2.03, "dipole_D": 5.32, "spin_in_other_methods": {"PBE0": 4, "ωB97M-V": 4, "Hartree–Fock": 4, "MP2": 4, "CCSD(T)": 4}, "next_configuration_eV": 0.24, "starts_tried": 22}, {"distance_Å": 2.8, "screening": -6.37e-05, "electrons": "34 σ, 34 π, 10 δ", "spin": 6, "S²": 12.0, "highest_filled_level_eV": -1.84, "dipole_D": 5.47, "spin_in_other_methods": {"LDA": 4, "PBE0": 4, "ωB97M-V": 4, "Hartree–Fock": 4, "MP2": 4, "CCSD(T)": 4}, "next_configuration_eV": 0.02, "starts_tried": 22}]}, "convergence_with_the_basis": [{"distance_Å": 0.45, "r²SCAN_eV": {"double_zeta": 2809.7, "triple_zeta": 2760.9, "quadruple_zeta": 2753.1}, "triple_over_quadruple_in_%": 0.3}, {"distance_Å": 0.9, "r²SCAN_eV": {"double_zeta": 276.1, "triple_zeta": 267.9, "quadruple_zeta": 267.0}, "triple_over_quadruple_in_%": 0.3}, {"distance_Å": 1.5, "r²SCAN_eV": {"double_zeta": 24.73, "triple_zeta": 24.35, "quadruple_zeta": 24.25}, "triple_over_quadruple_in_%": 0.4}, {"distance_Å": 2.0, "r²SCAN_eV": {"double_zeta": 3.091, "triple_zeta": 3.02, "quadruple_zeta": 2.996}, "triple_over_quadruple_in_%": 0.8}], "against_VASP": {"about": "How close VASP's PAW files can come. These are other runs than those above: r²SCAN without spin and with Fermi smearing of 0.3 eV, for the pair and its atoms, so that both codes treat spin and occupations alike. The values are free energies. VASP had its PBE-made files, a cubic box of 11 Å and the stated cutoff. Its error is against PySCF with all electrons, and includes those of its frozen cores, its overlapping spheres, its cutoff and its box, and that of PySCF's basis. The box's reached 3.5% in tests with Cs, at 3 eV. VASP's error is given as a percentage only where the all-electron repulsion is over 3 eV. A null is a run that didn't converge or finish, as VASP's may not where its spheres overlap far.", "values": [{"distance_Å": 1.0, "all_electrons_eV": 174.8, "VASP_eV": {"V and Cs_sv at 400 eV": 129.6, "V_pv and Cs_sv at 400 eV": 181.8, "V_sv_GW and Cs_sv_GW at 900 eV": 197.1}, "error_in_%": {"V and Cs_sv at 400 eV": -25.8, "V_pv and Cs_sv at 400 eV": 4.0, "V_sv_GW and Cs_sv_GW at 900 eV": 12.7}}, {"distance_Å": 1.1, "all_electrons_eV": 114.3, "VASP_eV": {"V and Cs_sv at 400 eV": 98.72, "V_pv and Cs_sv at 400 eV": 124.6, "V_sv_GW and Cs_sv_GW at 900 eV": 138.2}, "error_in_%": {"V and Cs_sv at 400 eV": -13.6, "V_pv and Cs_sv at 400 eV": 9.1, "V_sv_GW and Cs_sv_GW at 900 eV": 20.9}}, {"distance_Å": 1.2, "all_electrons_eV": 77.07, "VASP_eV": {"V and Cs_sv at 400 eV": 74.08, "V_pv and Cs_sv at 400 eV": 85.45, "V_sv_GW and Cs_sv_GW at 900 eV": 97.34}, "error_in_%": {"V and Cs_sv at 400 eV": -3.9, "V_pv and Cs_sv at 400 eV": 10.9, "V_sv_GW and Cs_sv_GW at 900 eV": 26.3}}, {"distance_Å": 1.3, "all_electrons_eV": 52.2, "VASP_eV": {"V and Cs_sv at 400 eV": 54.46, "V_pv and Cs_sv at 400 eV": 58.43, "V_sv_GW and Cs_sv_GW at 900 eV": 67.6}, "error_in_%": {"V and Cs_sv at 400 eV": 4.3, "V_pv and Cs_sv at 400 eV": 11.9, "V_sv_GW and Cs_sv_GW at 900 eV": 29.5}}, {"distance_Å": 1.4, "all_electrons_eV": 34.9, "VASP_eV": {"V and Cs_sv at 400 eV": 39.02, "V_pv and Cs_sv at 400 eV": 39.67, "V_sv_GW and Cs_sv_GW at 900 eV": 45.08}, "error_in_%": {"V and Cs_sv at 400 eV": 11.8, "V_pv and Cs_sv at 400 eV": 13.7, "V_sv_GW and Cs_sv_GW at 900 eV": 29.2}}, {"distance_Å": 1.5, "all_electrons_eV": 23.26, "VASP_eV": {"V and Cs_sv at 400 eV": 27.19, "V_pv and Cs_sv at 400 eV": 26.67, "V_sv_GW and Cs_sv_GW at 900 eV": 28.54}, "error_in_%": {"V and Cs_sv at 400 eV": 16.9, "V_pv and Cs_sv at 400 eV": 14.7, "V_sv_GW and Cs_sv_GW at 900 eV": 22.7}}, {"distance_Å": 1.6, "all_electrons_eV": 15.35, "VASP_eV": {"V and Cs_sv at 400 eV": 18.45, "V_pv and Cs_sv at 400 eV": 17.71, "V_sv_GW and Cs_sv_GW at 900 eV": 17.52}, "error_in_%": {"V and Cs_sv at 400 eV": 20.2, "V_pv and Cs_sv at 400 eV": 15.4, "V_sv_GW and Cs_sv_GW at 900 eV": 14.1}}, {"distance_Å": 1.8, "all_electrons_eV": 6.309, "VASP_eV": {"V and Cs_sv at 400 eV": 7.881, "V_pv and Cs_sv at 400 eV": 7.473, "V_sv_GW and Cs_sv_GW at 900 eV": 6.734}, "error_in_%": {"V and Cs_sv at 400 eV": 24.9, "V_pv and Cs_sv at 400 eV": 18.4, "V_sv_GW and Cs_sv_GW at 900 eV": 6.7}}, {"distance_Å": 2.0, "all_electrons_eV": 2.232, "VASP_eV": {"V and Cs_sv at 400 eV": 2.978, "V_pv and Cs_sv at 400 eV": 2.847, "V_sv_GW and Cs_sv_GW at 900 eV": 2.473}}, {"distance_Å": 2.2, "all_electrons_eV": 0.504, "VASP_eV": {"V and Cs_sv at 400 eV": 0.868, "V_pv and Cs_sv at 400 eV": 0.854, "V_sv_GW and Cs_sv_GW at 900 eV": 0.636}}]}, "notes_on_the_results": {"doubts": ["At 1.5, 1.6, 2.2, 2.4, 2.6, 2.8 Å a coupled-cluster amplitude is over 0.25, so one determinant describes the pair poorly, and MP2 and CCSD(T) are less sure there."]}, "run_times": ["a free atom's levels in PySCF, in r²SCAN and then Hartree–Fock, to choose its frozen core, 2 runs (1 atoms): 5 to 6 s each on 16 vCPUs (AMD EPYC).", "all-electron runs of a free atom in PySCF: a search of its configurations in r²SCAN, and then LDA, PBE0, ωB97M-V, Hartree–Fock, MP2 and CCSD(T), 2 runs (1 atoms): 116 to 179 s each on 16 vCPUs (AMD EPYC).", "all-electron runs of the pair at each distance in PySCF: a search of its configurations in r²SCAN, and then LDA, PBE0, ωB97M-V, Hartree–Fock, MP2 and CCSD(T) (2 atoms): 7,318 s on 32 vCPUs (AMD EPYC).", "a search of the pair's configurations, in all-electron Hartree–Fock in PySCF (2 atoms): 3,408 s on 16 vCPUs (AMD EPYC).", "all-electron runs of a free atom in PySCF, from each high-spin filling of its s and d orbitals: r²SCAN, LDA, PBE0, ωB97M-V, Hartree–Fock, MP2 and CCSD(T) (1 atoms): 87 s on 16 vCPUs (Intel Xeon).", "all-electron r²SCAN single points without spin in PySCF, of the pair and its atoms (2 atoms): 250 s on 16 vCPUs (Intel Xeon)."]}